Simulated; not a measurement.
{"material": "amorphous Zr₀.₇Ti₀.₃O₁.₄₅N₀.₃₆ on Si", "family": "amorphous insulators on silicon, germanium and other cubic channels", "design": {"channel": "Si", "host": "Zr", "guest": "Ti", "share": 0.3, "nitrogen": 0.2}, "what": "one periodic stack of amorphous Zr₀.₇Ti₀.₃O₁.₄₅N₀.₃₆ and Si(001), with two interfaces", "formula": "Ti12Zr28N18O69Si88", "method": "A stack is periodic, with two abrupt interfaces on Si(001), and has no native oxide, interlayer, hydrogen or fixed charge. The insulator has just enough extra anions to take the electrons of the faces' cut bonds. The insulator was melted and quenched between the faces by the learned potential PET-MAD, with every mass set to 25 u, under restraints that keep the channel whole, its back bonds free of anions, the anions apart and the film unpolarised. Then r²SCAN relaxed it for up to about eight steps at one k-point, with the channel's inner planes held, and lined up the two sides by the potentials at their atoms. The insulator's edges are medians over 6 cells of the glass alone, which PET-MAD quenched and r²SCAN relaxed. They are from PBE0 with 1/ε∞ of exact exchange, in one snapshot of PET-MAD's zero-point and 300 K vibrations. The channel's edges are HSE06's at r²SCAN's lattice, with the valence edge raised as spin–orbit coupling raises r²SCAN's. The code is our DFT code, but for the channel's lattice and spin–orbit shift and the glass's ε∞, which are VASP's.", "check_against_measurements": {"summary": "This method failed its check, against internal photoemission from one group on 12 channels and photoemission from seven groups on silicon. Between channels, a change in the insulator's conduction edge over the channel's valence edge was 0.68 eV off (root mean square), where 0.5 was allowed and predicting no change gives 0.70. A change of insulator was 0.69 eV off for electrons, against 0.64, and 0.87 for holes, against 0.92. Without silica, both were about twice as far off as predicting no change. Against internal photoemission, the conduction edges of insulators other than silica lay 0.5 eV too low on silicon, on average, and 0.5 eV too high on germanium. Barriers for holes were 0.7 eV too high on average, and Al₂O₃'s and HfO₂'s on silicon 0.9 to 2.3 eV too high. Nine of the alloy channels weren't compared, SiGe among them. The channel's gap, which the barrier for electrons subtracts, is unchecked, as are the density, the permittivity and the bonds.", "properties": {}}, "caveats": ["The potential feels no long-range field, and it sets where the ions near the interface end up, and so the interface's dipole. Melting eight pairs again in r²SCAN moved their mean barriers by up to 0.7 eV, and the standard errors leave that out.", "A stack has a gap if r²SCAN gives it over 0.3 eV at its one k-point. The others are averaged in, and the mean is unsound if they are the majority.", "By our own rule, a cell is partly crystallised if its cations' strongest Bragg peak is over half a perfect crystal's. Glassy ones have 0.15 to 0.4 of it, and some lie between.", "The hybrid's gaps of these glasses can miss those of real films by about 2 eV either way. Silica's is 9.9 eV against a measured 8.9 (Afanas'ev and Stesmans, 2000)."], "why_null": "On silicon, melts by this potential put the conduction edges of Al₂O₃, AlN and ZrO₂ 0.9 to 1.7 eV below those from internal photoemission, so such melts' barriers are left null where the cations are mostly Al or mostly Zr.", "against_photoemission": "This very pair wasn't compared. In the check's ZrO₂ on Si, the insulator's conduction edge over the channel's valence edge is 0.57 eV below the median of 3 series of measurements (whose values span 1.0 eV), and the barrier for holes is 0.30 eV above the median of 3 series of measurements (whose values span 0.6 eV). Nitrogen moves the valence edge, and this design may miss by another amount.", "this_stack": {"electron_barrier_ev": null, "hole_barrier_ev": null, "r2scan_gap_at_one_k_point_ev": 0.824}, "mean_of_all_stacks": {"electron_barrier_ev": null, "hole_barrier_ev": null, "percent_with_a_gap": 90.0}, "partly_crystallised": false, "strongest_bragg_peak_of_the_cations": 0.332, "mean_atom_of_the_channel_faces": {"bonds_to_insulator_anions": 2.0, "bonds_to_insulator_cations": 0.0, "bonds_along_the_face": 0.0, "share_with_under_four_bonds": 0.0}, "largest_force_left_ev_angstrom": 0.046, "quench_ps": 13.8, "structure_from_learned_potential": {"lattice_angstrom": [[10.88, 0.0, 0.0], [0.0, 10.88, 0.0], [0.0, 0.0, 29.771]], "sites_fractional": [["Si", 0.0033, 0.0469, 0.468], ["Si", 0.219, 0.2343, 0.461], ["Si", 0.9818, 0.4626, 0.4561], ["Si", 0.2694, 0.7915, 0.4561], ["Si", 0.4977, 0.9724, 0.4634], ["Si", 0.7671, 0.2686, 0.4511], ["Si", 0.5143, 0.5229, 0.4563], ["Si", 0.7317, 0.7201, 0.4575], ["Si", 0.1245, 0.3674, 0.407], ["Si", 0.3767, 0.1233, 0.4198], ["Si", 0.1164, 0.8985, 0.417], ["Si", 0.3685, 0.6323, 0.4106], ["Si", 0.6172, 0.3763, 0.411], ["Si", 0.8791, 0.1271, 0.4091], ["Si", 0.6297, 0.8705, 0.4124], ["Si", 0.8824, 0.6211, 0.4137], ["Si", 0.9992, 0.2477, 0.3624], ["Si", 0.2519, 0.0049, 0.3686], ["Si", 0.0034, 0.7559, 0.3692], ["Si", 0.249, 0.5008, 0.365], ["Si", 0.4935, 0.2463, 0.368], ["Si", 0.7509, 0.9989, 0.3663], ["Si", 0.5015, 0.7523, 0.3652], ["Si", 0.7511, 0.5009, 0.3663], ["Si", 0.125, 0.125, 0.3198], ["Si", 0.375, 0.375, 0.3198], ["Si", 0.125, 0.625, 0.3198], ["Si", 0.375, 0.875, 0.3198], ["Si", 0.625, 0.125, 0.3198], ["Si", 0.875, 0.375, 0.3198], ["Si", 0.625, 0.625, 0.3198], ["Si", 0.875, 0.875, 0.3198], ["Si", 0.0, 0.0, 0.2741], ["Si", 0.25, 0.25, 0.2741], ["Si", 0.0, 0.5, 0.2741], ["Si", 0.25, 0.75, 0.2741], ["Si", 0.5, 0.0, 0.2741], ["Si", 0.75, 0.25, 0.2741], ["Si", 0.5, 0.5, 0.2741], ["Si", 0.75, 0.75, 0.2741], ["Si", 0.125, 0.375, 0.2284], ["Si", 0.375, 0.125, 0.2284], ["Si", 0.125, 0.875, 0.2284], ["Si", 0.375, 0.625, 0.2284], ["Si", 0.625, 0.375, 0.2284], ["Si", 0.875, 0.125, 0.2284], ["Si", 0.625, 0.875, 0.2284], ["Si", 0.875, 0.625, 0.2284], ["Si", 0.0, 0.25, 0.1827], ["Si", 0.25, 0.0, 0.1827], ["Si", 0.0, 0.75, 0.1827], ["Si", 0.25, 0.5, 0.1827], ["Si", 0.5, 0.25, 0.1827], ["Si", 0.75, 0.0, 0.1827], ["Si", 0.5, 0.75, 0.1827], ["Si", 0.75, 0.5, 0.1827], ["Si", 0.125, 0.125, 0.137], ["Si", 0.375, 0.375, 0.137], ["Si", 0.125, 0.625, 0.137], ["Si", 0.375, 0.875, 0.137], ["Si", 0.625, 0.125, 0.137], ["Si", 0.875, 0.375, 0.137], ["Si", 0.625, 0.625, 0.137], ["Si", 0.875, 0.875, 0.137], ["Si", 0.9985, 0.0006, 0.091], ["Si", 0.2531, 0.2459, 0.0902], ["Si", 0.0002, 0.4969, 0.0894], ["Si", 0.2505, 0.7482, 0.0902], ["Si", 0.4979, 0.0013, 0.0896], ["Si", 0.7476, 0.2513, 0.089], ["Si", 0.4992, 0.4984, 0.0905], ["Si", 0.755, 0.7452, 0.0925], ["Si", 0.1233, 0.3653, 0.0446], ["Si", 0.3725, 0.1212, 0.0397], ["Si", 0.1223, 0.8716, 0.0453], ["Si", 0.372, 0.6196, 0.0441], ["Si", 0.6218, 0.3767, 0.0415], ["Si", 0.8711, 0.1225, 0.0443], ["Si", 0.6286, 0.8697, 0.0495], ["Si", 0.8733, 0.6211, 0.0431], ["Si", 0.0148, 0.2238, 0.9978], ["Si", 0.216, 0.0143, 0.997], ["Si", 0.9792, 0.7676, 0.9993], ["Si", 0.2618, 0.474, 0.9989], ["Si", 0.4759, 0.2739, 0.9946], ["Si", 0.7664, 0.9703, 0.0017], ["Si", 0.5204, 0.7332, 0.0039], ["Si", 0.7218, 0.527, 0.9959], ["O", 0.3187, 0.722, 0.8039], ["O", 0.0333, 0.2045, 0.8558], ["O", 0.7854, 0.7364, 0.7906], ["O", 0.1579, 0.5388, 0.7281], ["O", 0.8079, 0.4723, 0.8454], ["O", 0.2279, 0.9518, 0.8582], ["Zr", 0.8738, 0.1111, 0.8342], ["O", 0.2879, 0.9415, 0.775], ["O", 0.4586, 0.5252, 0.799], ["Zr", 0.7812, 0.6502, 0.7282], ["Ti", 0.3848, 0.2711, 0.8933], ["O", 0.3988, 0.441, 0.726], ["Ti", 0.0064, 0.2116, 0.7297], ["O", 0.6204, 0.6223, 0.4675], ["O", 0.1969, 0.5239, 0.9531], ["N", 0.0657, 0.4634, 0.5038], ["Zr", 0.7442, 0.0533, 0.5344], ["O", 0.2275, 0.245, 0.9052], ["O", 0.5246, 0.2961, 0.5579], ["O", 0.6188, 0.6324, 0.9828], ["Ti", 0.4294, 0.8187, 0.748], ["N", 0.4125, 0.9357, 0.7016], ["O", 0.3663, 0.3729, 0.9831], ["Ti", 0.18, 0.8135, 0.8169], ["N", 0.5041, 0.1185, 0.6419], ["O", 0.6047, 0.8448, 0.6308], ["N", 0.9376, 0.3364, 0.6936], ["O", 0.8169, 0.7275, 0.8837], ["N", 0.0722, 0.787, 0.7659], ["Zr", 0.5827, 0.4366, 0.6835], ["N", 0.9055, 0.9814, 0.506], ["O", 0.9686, 0.4079, 0.596], ["O", 0.4399, 0.4922, 0.5024], ["O", 0.0811, 0.8868, 0.5797], ["O", 0.9015, 0.5328, 0.7717], ["Zr", 0.1464, 0.7122, 0.7009], ["O", 0.0613, 0.0523, 0.7548], ["O", 0.037, 0.7156, 0.9512], ["O", 0.8483, 0.9715, 0.7842], ["N", 0.3276, 0.6993, 0.7184], ["O", 0.5787, 0.9948, 0.509], ["Zr", 0.3958, 0.5988, 0.8567], ["O", 0.5306, 0.9115, 0.7961], ["Ti", 0.5962, 0.2444, 0.6098], ["Zr", 0.4148, 0.4345, 0.5727], ["O", 0.5781, 0.2841, 0.7222], ["O", 0.8463, 0.2419, 0.7838], ["N", 0.335, 0.2464, 0.8264], ["Ti", 0.6381, 0.6799, 0.6177], ["O", 0.5261, 0.5756, 0.5946], ["Zr", 0.4239, 0.9401, 0.6328], ["N", 0.1013, 0.1599, 0.4886], ["Zr", 0.2375, 0.5237, 0.493], ["O", 0.7727, 0.4721, 0.9484], ["Zr", 0.1281, 0.0789, 0.9055], ["Zr", 0.765, 0.9428, 0.6608], ["O", 0.6742, 0.997, 0.7199], ["Ti", 0.6845, 0.8843, 0.7729], ["Zr", 0.6341, 0.1119, 0.904], ["Zr", 0.9565, 0.5795, 0.6165], ["O", 0.5173, 0.2388, 0.9417], ["O", 0.1266, 0.1725, 0.6821], ["Ti", 0.1216, 0.624, 0.9121], ["O", 0.2521, 0.9615, 0.9459], ["Ti", 0.9681, 0.906, 0.7429], ["O", 0.8161, 0.9271, 0.5912], ["Zr", 0.8748, 0.3826, 0.9055], ["O", 0.8979, 0.0792, 0.665], ["Zr", 0.3913, 0.0531, 0.8205], ["Zr", 0.3881, 0.8639, 0.9071], ["Zr", 0.1614, 0.3348, 0.8284], ["Zr", 0.1964, 0.7318, 0.5745], ["Zr", 0.3089, 0.2212, 0.6481], ["N", 0.2614, 0.0435, 0.6332], ["O", 0.0997, 0.9, 0.6861], ["O", 0.3841, 0.875, 0.4745], ["O", 0.4939, 0.7432, 0.8741], ["O", 0.0115, 0.6664, 0.5598], ["O", 0.7358, 0.1535, 0.5927], ["N", 0.8728, 0.8685, 0.9797], ["N", 0.0092, 0.1714, 0.5871], ["O", 0.6606, 0.6122, 0.6727], ["O", 0.783, 0.2278, 0.8812], ["Ti", 0.7596, 0.3907, 0.7924], ["N", 0.0865, 0.3239, 0.7655], ["O", 0.2691, 0.7038, 0.896], ["O", 0.3477, 0.8069, 0.5951], ["N", 0.459, 0.0485, 0.8837], ["O", 0.4103, 0.4319, 0.8884], ["O", 0.9677, 0.9933, 0.8857], ["O", 0.0188, 0.5002, 0.8832], ["O", 0.9612, 0.2922, 0.9532], ["O", 0.7332, 0.9992, 0.8604], ["O", 0.2676, 0.3258, 0.5026], ["O", 0.7803, 0.7584, 0.5064], ["Zr", 0.9095, 0.8224, 0.5487], ["O", 0.2297, 0.5026, 0.8183], ["Zr", 0.2273, 0.0238, 0.7147], ["O", 0.9401, 0.5948, 0.6877], ["Zr", 0.9017, 0.6405, 0.8356], ["N", 0.7009, 0.0092, 0.9513], ["O", 0.2476, 0.3177, 0.5924], ["O", 0.7992, 0.6716, 0.5992], ["O", 0.263, 0.5503, 0.5587], ["O", 0.5139, 0.1397, 0.7824], ["Zr", 0.8767, 0.2613, 0.6311], ["Ti", 0.3166, 0.56, 0.7586], ["Ti", 0.0062, 0.4599, 0.7299], ["O", 0.6011, 0.7641, 0.7386], ["O", 0.733, 0.2008, 0.4975], ["O", 0.6208, 0.3394, 0.8171], ["N", 0.104, 0.1099, 0.9753], ["O", 0.6874, 0.4833, 0.744], ["N", 0.7022, 0.3528, 0.6408], ["N", 0.8475, 0.8267, 0.7022], ["Zr", 0.0664, 0.0309, 0.6247], ["O", 0.1288, 0.6579, 0.6347], ["O", 0.4498, 0.3628, 0.6384], ["Zr", 0.5264, 0.1069, 0.7139], ["O", 0.4574, 0.8154, 0.9649], ["Zr", 0.8273, 0.8914, 0.9113], ["Zr", 0.4697, 0.3312, 0.7799], ["Zr", 0.0977, 0.3001, 0.5495], ["O", 0.0665, 0.7229, 0.8531], ["O", 0.8608, 0.3784, 0.4655], ["O", 0.3432, 0.1783, 0.7166], ["O", 0.2121, 0.7205, 0.5007]]}, "structure_after_r2scan": {"lattice_angstrom": [[10.88, 0.0, 0.0], [0.0, 10.88, 0.0], [0.0, 0.0, 29.771]], "sites_fractional": [["Si", 0.0085, 0.0479, 0.4674], ["Si", 0.2249, 0.2343, 0.4599], ["Si", 0.986, 0.464, 0.457], ["Si", 0.2719, 0.7866, 0.454], ["Si", 0.4921, 0.972, 0.4599], ["Si", 0.7708, 0.2754, 0.4489], ["Si", 0.5209, 0.5284, 0.4562], ["Si", 0.7315, 0.7292, 0.4606], ["Si", 0.1273, 0.3704, 0.4075], ["Si", 0.3777, 0.1244, 0.4183], ["Si", 0.1183, 0.897, 0.4173], ["Si", 0.373, 0.6318, 0.4095], ["Si", 0.6202, 0.3823, 0.4104], ["Si", 0.8815, 0.129, 0.4092], ["Si", 0.6308, 0.872, 0.4122], ["Si", 0.8826, 0.6264, 0.417], ["Si", 0.0014, 0.2494, 0.3624], ["Si", 0.2521, 0.0047, 0.3679], ["Si", 0.0031, 0.7558, 0.3694], ["Si", 0.2506, 0.5013, 0.3645], ["Si", 0.4965, 0.2492, 0.3675], ["Si", 0.7523, 0.0008, 0.366], ["Si", 0.5045, 0.7535, 0.3645], ["Si", 0.7548, 0.5055, 0.3667], ["Si", 0.125, 0.125, 0.3198], ["Si", 0.375, 0.375, 0.3198], ["Si", 0.125, 0.625, 0.3198], ["Si", 0.375, 0.875, 0.3198], ["Si", 0.625, 0.125, 0.3198], ["Si", 0.875, 0.375, 0.3198], ["Si", 0.625, 0.625, 0.3198], ["Si", 0.875, 0.875, 0.3198], ["Si", 0.0, 0.0, 0.2741], ["Si", 0.25, 0.25, 0.2741], ["Si", 0.0, 0.5, 0.2741], ["Si", 0.25, 0.75, 0.2741], ["Si", 0.5, 0.0, 0.2741], ["Si", 0.75, 0.25, 0.2741], ["Si", 0.5, 0.5, 0.2741], ["Si", 0.75, 0.75, 0.2741], ["Si", 0.125, 0.375, 0.2284], ["Si", 0.375, 0.125, 0.2284], ["Si", 0.125, 0.875, 0.2284], ["Si", 0.375, 0.625, 0.2284], ["Si", 0.625, 0.375, 0.2284], ["Si", 0.875, 0.125, 0.2284], ["Si", 0.625, 0.875, 0.2284], ["Si", 0.875, 0.625, 0.2284], ["Si", 0.0, 0.25, 0.1827], ["Si", 0.25, 0.0, 0.1827], ["Si", 0.0, 0.75, 0.1827], ["Si", 0.25, 0.5, 0.1827], ["Si", 0.5, 0.25, 0.1827], ["Si", 0.75, 0.0, 0.1827], ["Si", 0.5, 0.75, 0.1827], ["Si", 0.75, 0.5, 0.1827], ["Si", 0.125, 0.125, 0.137], ["Si", 0.375, 0.375, 0.137], ["Si", 0.125, 0.625, 0.137], ["Si", 0.375, 0.875, 0.137], ["Si", 0.625, 0.125, 0.137], ["Si", 0.875, 0.375, 0.137], ["Si", 0.625, 0.625, 0.137], ["Si", 0.875, 0.875, 0.137], ["Si", 0.9981, 0.0019, 0.0911], ["Si", 0.2528, 0.2459, 0.0903], ["Si", 0.0, 0.4968, 0.0899], ["Si", 0.2495, 0.7494, 0.0908], ["Si", 0.497, 0.0022, 0.0903], ["Si", 0.7482, 0.2513, 0.0894], ["Si", 0.498, 0.4989, 0.0908], ["Si", 0.7546, 0.7456, 0.0928], ["Si", 0.1221, 0.365, 0.0451], ["Si", 0.3719, 0.1205, 0.0397], ["Si", 0.1223, 0.8733, 0.0457], ["Si", 0.3696, 0.6211, 0.0448], ["Si", 0.6205, 0.3751, 0.0424], ["Si", 0.8715, 0.1242, 0.0438], ["Si", 0.6266, 0.8712, 0.0505], ["Si", 0.8736, 0.6208, 0.0435], ["Si", 0.0167, 0.2245, 0.9973], ["Si", 0.2158, 0.0146, 0.997], ["Si", 0.9776, 0.7702, 0.0007], ["Si", 0.2609, 0.4742, 0.0006], ["Si", 0.4734, 0.2742, 0.9955], ["Si", 0.7647, 0.9706, 0.0031], ["Si", 0.5186, 0.7343, 0.0057], ["Si", 0.7185, 0.5276, 0.9985], ["O", 0.3152, 0.7081, 0.8063], ["O", 0.0409, 0.1924, 0.8534], ["O", 0.7893, 0.7271, 0.7895], ["O", 0.1654, 0.5281, 0.7266], ["O", 0.8085, 0.4732, 0.8457], ["O", 0.2349, 0.9459, 0.8569], ["Zr", 0.8749, 0.1106, 0.8353], ["O", 0.3004, 0.9302, 0.7723], ["O", 0.4571, 0.5196, 0.7994], ["Zr", 0.7918, 0.6396, 0.7274], ["Ti", 0.3885, 0.263, 0.8905], ["O", 0.41, 0.4412, 0.7244], ["Ti", 0.0188, 0.1949, 0.7202], ["O", 0.6233, 0.6282, 0.4719], ["O", 0.1936, 0.5232, 0.955], ["N", 0.0738, 0.4577, 0.5043], ["Zr", 0.7401, 0.0537, 0.5259], ["O", 0.2312, 0.2401, 0.9019], ["O", 0.5335, 0.2871, 0.555], ["O", 0.6175, 0.634, 0.9851], ["Ti", 0.4391, 0.8127, 0.7449], ["N", 0.4273, 0.9261, 0.6985], ["O", 0.3666, 0.3758, 0.9844], ["Ti", 0.1831, 0.8065, 0.8167], ["N", 0.507, 0.1088, 0.6385], ["O", 0.6296, 0.8402, 0.6274], ["N", 0.9486, 0.3315, 0.69], ["O", 0.8234, 0.7281, 0.8827], ["N", 0.074, 0.7795, 0.7668], ["Zr", 0.5877, 0.4293, 0.6794], ["N", 0.912, 0.9865, 0.5072], ["O", 0.9759, 0.402, 0.595], ["O", 0.4468, 0.4868, 0.5013], ["O", 0.1105, 0.8861, 0.5692], ["O", 0.9094, 0.5231, 0.771], ["Zr", 0.1423, 0.7001, 0.6992], ["O", 0.0743, 0.045, 0.7518], ["O", 0.0401, 0.7224, 0.9528], ["O", 0.8568, 0.9671, 0.7857], ["N", 0.3261, 0.6967, 0.7196], ["O", 0.5711, 0.9986, 0.5057], ["Zr", 0.3989, 0.5946, 0.858], ["O", 0.542, 0.9027, 0.7933], ["Ti", 0.6038, 0.2285, 0.6056], ["Zr", 0.4217, 0.4241, 0.5709], ["O", 0.5842, 0.28, 0.7196], ["O", 0.8451, 0.243, 0.7871], ["N", 0.3443, 0.2368, 0.8233], ["Ti", 0.6507, 0.6704, 0.6156], ["O", 0.5381, 0.5587, 0.5971], ["Zr", 0.4349, 0.9279, 0.6294], ["N", 0.1067, 0.1611, 0.4875], ["Zr", 0.2461, 0.5163, 0.4907], ["O", 0.7655, 0.4729, 0.9503], ["Zr", 0.1317, 0.0727, 0.9048], ["Zr", 0.7788, 0.9366, 0.661], ["O", 0.6829, 0.9956, 0.7186], ["Ti", 0.6952, 0.8741, 0.7689], ["Zr", 0.6372, 0.1136, 0.9056], ["Zr", 0.9693, 0.5748, 0.614], ["O", 0.5145, 0.235, 0.943], ["O", 0.1378, 0.1572, 0.6767], ["Ti", 0.1213, 0.6265, 0.9143], ["O", 0.2535, 0.9588, 0.9463], ["Ti", 0.9752, 0.9022, 0.744], ["O", 0.8927, 0.9049, 0.6061], ["Zr", 0.8702, 0.3887, 0.9075], ["O", 0.9045, 0.0839, 0.6687], ["Zr", 0.401, 0.0439, 0.8183], ["Zr", 0.3905, 0.8611, 0.9077], ["Zr", 0.1701, 0.316, 0.8244], ["Zr", 0.2139, 0.7263, 0.5713], ["Zr", 0.3178, 0.2034, 0.6431], ["N", 0.2699, 0.0206, 0.6316], ["O", 0.1022, 0.8888, 0.6849], ["O", 0.3822, 0.8737, 0.4737], ["O", 0.496, 0.7396, 0.8747], ["O", 0.0223, 0.6652, 0.5578], ["O", 0.7389, 0.123, 0.5897], ["N", 0.8702, 0.8693, 0.9814], ["N", 0.0174, 0.1632, 0.5867], ["O", 0.676, 0.6016, 0.6706], ["O", 0.7869, 0.2286, 0.8833], ["Ti", 0.7621, 0.3896, 0.7931], ["N", 0.091, 0.3061, 0.7607], ["O", 0.2741, 0.6988, 0.8983], ["O", 0.3718, 0.7892, 0.5915], ["N", 0.4624, 0.0483, 0.8826], ["O", 0.4128, 0.4242, 0.8874], ["O", 0.9695, 0.9901, 0.888], ["O", 0.0099, 0.511, 0.887], ["O", 0.9615, 0.2976, 0.9538], ["O", 0.7361, 0.0, 0.8626], ["O", 0.277, 0.3201, 0.5027], ["O", 0.7758, 0.7791, 0.5098], ["Zr", 0.9281, 0.8234, 0.5476], ["O", 0.2271, 0.4858, 0.8161], ["Zr", 0.2387, 0.0083, 0.7109], ["O", 0.9553, 0.5947, 0.6862], ["Zr", 0.908, 0.6375, 0.836], ["N", 0.6996, 0.0088, 0.9525], ["O", 0.2568, 0.3082, 0.5903], ["O", 0.808, 0.6575, 0.5965], ["O", 0.2731, 0.5432, 0.5573], ["O", 0.5182, 0.1333, 0.7786], ["Zr", 0.885, 0.2545, 0.6292], ["Ti", 0.3208, 0.5544, 0.7583], ["Ti", 0.0168, 0.4438, 0.7307], ["O", 0.6091, 0.7551, 0.7354], ["O", 0.7281, 0.2056, 0.4947], ["O", 0.6218, 0.3351, 0.8176], ["N", 0.1072, 0.1117, 0.9744], ["O", 0.6921, 0.4763, 0.7428], ["N", 0.7077, 0.3345, 0.6378], ["N", 0.85, 0.8234, 0.7063], ["Zr", 0.0679, 0.013, 0.6202], ["O", 0.141, 0.6572, 0.6321], ["O", 0.4567, 0.3492, 0.636], ["Zr", 0.5349, 0.1031, 0.7111], ["O", 0.4585, 0.8164, 0.9659], ["Zr", 0.8271, 0.89, 0.9122], ["Zr", 0.4786, 0.3277, 0.7779], ["Zr", 0.1054, 0.2935, 0.5474], ["O", 0.0733, 0.7206, 0.8543], ["O", 0.8664, 0.3784, 0.4677], ["O", 0.3483, 0.1664, 0.7118], ["O", 0.2182, 0.7116, 0.4983]]}, "definitions": "The barrier for holes is the channel's valence edge less the insulator's, and that for electrons is the insulator's conduction edge less the channel's. By our own rule, the glass's valence edge passes over one filled level for every 20 anions, which in oxides usually puts it 0.2 to 0.7 eV under the highest, and with nitrogen can put it further. Its conduction edge passes over up to as many empty levels that are spread over fewer than ten atoms.", "run_times": ["r²SCAN and HSE06 on the channel's crystal in our DFT code (8 atoms): 26 s on 16 vCPUs (Intel Xeon).", "melt, quench and vibrations of the glass with PET-MAD, 6 runs (104 atoms): 1,707 to 2,319 s each on 4 vCPUs (AMD EPYC).", "r²SCAN relaxation of the glass in our DFT code, 6 runs (104 atoms): 176 to 435 s each on 16 vCPUs (AMD EPYC, Intel Xeon).", "levels of the glass in our DFT code, once with HSE06 and twice with dielectric-dependent PBE0, 6 runs (104 atoms): 239 to 404 s each on 16 vCPUs (AMD EPYC, Intel Xeon).", "melt and quench of the insulator on the channel with PET-MAD, 10 runs (215 atoms): 553 to 1,482 s each on 16 vCPUs (AMD EPYC, Intel Xeon).", "r²SCAN relaxation of the stack in our DFT code, 10 runs (215 atoms): 117 to 419 s each on 16 vCPUs (AMD EPYC, Intel Xeon)."]}